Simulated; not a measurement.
{"formula": "CaLa2Ni2Pt7", "space_group": "R-3m", "property": "altermagnetism and spin splitting", "method": {"name": "r²SCAN", "program": "dft", "known_error": "Its classing of a given order agreed with a second analysis for all 137 antiferromagnets in our tests, so it is as sure as the calculated order and structure."}, "notes": ["The values leave out spin–orbit coupling.", "The remaining notes are on the crystal's structure and ground state.", "r²SCAN can give a metal moments that are too large, or that the real one lacks, and can choose the wrong order."], "caution": "The crystal's structure or ground state is in some doubt; see the notes after the results.", "structure": {"cell": {"a": 5.43, "c": 25.778}, "sites": [["Ca", "3a", 0, 0, 0], ["La", "6c", 0, 0, 0.1372], ["Ni", "6c", 0, 0, 0.3327], ["Pt", "3b", 0, 0, 0.5], ["Pt", "18h", 0.1657, 0.8343, 0.2556]], "relaxed_in": "r²SCAN", "starting_structure": "a calculated one from the Open Quantum Materials Database"}, "values": {"is_altermagnet": false, "largest_spin_moment_within_a_sphere_μB": 0.64}, "ground_state": {"method": "r²SCAN", "program": "dft", "energy_above_hull_meV_per_atom": 47, "magnetic_order": "antiferromagnetic", "kind_of_order_is_decided_in_this_method": false}, "notes_on_the_results": {"notes": ["In the calculated order, spins are parallel out to 8.29 Å, and opposed in all of the Ni–Ni pairs at 8.62 Å and in all at 9.12 Å. The real crystal's pattern can be another.", "It isn't an altermagnet, since a translation takes one spin's atoms to the other's, which makes the two spins' bands the same at every k-point. None of the orders that were searched is one.", "The remaining notes are on the crystal's structure and ground state.", "The magnetic order is undecided, since the lowest states are too close to rank with confidence."]}}